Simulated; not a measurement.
{"formula": "BeO", "space_group": "P6_3mc", "property": "a first look at the mean thermal expansion and, from orthorhombic up, each axis's", "method": {"name": "quasi-harmonic phonons in a learned potential, starting from the crystal as relaxed in r²SCAN", "program": "the learned potential PET-OMAD", "settings": {"potential": "PET-OMAD"}, "run_in": "PET-OMAD", "by_quantity": ["bulk modulus: PET-OMAD, Reuss's bound at 300 K, on a structure that the potential relaxed and DFT didn't", "Grüneisen parameter: PET-OMAD, quasi-harmonic to first order, on a structure that the potential relaxed and DFT didn't, at 300 K", "heat capacity: PET-OMAD, quasi-harmonic to first order, at constant pressure, on a structure that the potential relaxed and DFT didn't, at 300 K", "linear thermal expansion: PET-OMAD, quasi-harmonic to first order, on a structure that the potential relaxed and DFT didn't, at 300 K; a mean over directions", "mean linear thermal expansion: PET-OMAD, quasi-harmonic to first order, on a structure that the potential relaxed and DFT didn't; a mean over directions"], "in_general": "The potential, not DFT, relaxes the crystal, whose phonons are calculated with it pulled and pushed. Grüneisen's relation gives the expansion, at the volume of 0 K. A potential's phonons can change erratically with strain. Which axis expands most is often wrong. The potential gives the forces and stresses. Our own scripts relax the crystal and take its compliance and force constants by finite differences, phonopy interpolates those, and the scripts sum over the modes.", "caveats": ["In our test PET-OMAD ranked the axes rightly for only 11 of 22 crystals. It leaves out electrons, spins, defects, melting and other changes of phase, and any anharmonicity beyond the modes' shift with strain.", "This first-order formula was chosen here over the full quasi-harmonic one because it matched measured expansions better, and this crystal may have been among those compared."]}, "caution": "Some of these results are doubtful; see the notes after them.", "values": {"mean_linear_thermal_expansion_at_300_K_by_a_learned_potential_in_10⁻⁶/K": 5.3, "mean_linear_thermal_expansion_from_300_to_1000_K_by_a_learned_potential_in_10⁻⁶/K": 8.8, "mean_Grüneisen_parameter_at_300_K_by_a_learned_potential": 0.98, "thermal_pressure_coefficient_at_300_K_by_a_learned_potential_in_MPa/K": 3.12, "Reuss_bulk_modulus_at_300_K_by_a_learned_potential_in_GPa": "196.0 (and 210.0 at 0 K without vibrations)", "heat_capacity_at_constant_pressure_at_300_K_by_a_learned_potential_in_J/(K·mol_of_atoms)": 13.5, "thermal_expansion_along_a_at_300_K_by_a_learned_potential_in_10⁻⁶/K": 6.2, "thermal_expansion_along_b_at_300_K_by_a_learned_potential_in_10⁻⁶/K": 6.2, "thermal_expansion_along_c_at_300_K_by_a_learned_potential_in_10⁻⁶/K": 3.4}, "structure": {"cell": {"a": 2.69, "c": 4.37}, "sites": [["Be", "2b", "1/3", "2/3", 0], ["O", "2b", "1/3", "2/3", 0.3777]], "relaxed_in": "r²SCAN", "starting_structure": "a measured one from the Crystallography Open Database"}, "notes_on_the_results": {"notes": ["Thermal expansion, quasi-harmonic to first order, in the learned potential PET-OMAD, which learned PBEsol. The potential itself relaxed the crystal, to 6.87 Å³ per atom, and every value here is for that structure, which DFT didn't relax. The phonons are on a dense mesh, with the crystal pulled and pushed a little. The axes are those of its cell in P6_3mc, with a = 2.69 and c = 4.38 Å. The values along them are very unsure: the length of our pulls alone can part two equivalent directions by 10 × 10⁻⁶/K, as it did when hcp Zr was treated as orthorhombic. In our test PET-OMAD ranked the axes rightly for only 11 of 22 crystals. It leaves out electrons, spins, defects, melting and other changes of phase, and any anharmonicity beyond the modes' shift with strain.", "At 300 K the mean linear coefficient is 5.3 × 10⁻⁶/K: 6.2 across c and 3.4 along c. The mean coefficient is 0.3 at 100 K, 2.6 at 200 K, 7.1 at 400 K, 8.3 at 500 K, 9.5 at 700 K, 10.2 at 1000 K and 10.5 at 1300 K, and averages 8.8 from 300 to 1000 K. The modes and the stiffness are kept as at 0 K, so a real crystal's coefficient usually rises further when hot.", "At 300 K the coefficient is the mean Grüneisen parameter, 0.98, times the heat capacity, 3.20 J/(K cm³), over three times the bulk modulus, 197.3 GPa by Reuss's bound, all at the volume that zero-point motion gives at 0 K. The first two multiply to the thermal pressure coefficient, by which the pressure rises at fixed volume: 3.12 MPa/K.", "The lowest third of the modes, at 368 cm⁻¹ on average and with 66% of their kinetic energy on O, have a Grüneisen parameter of 0.46, and add 1.2 × 10⁻⁶/K to the mean coefficient. For the middle third (625 cm⁻¹, 58% on O) those are 1.45 and 2.4, and for the highest (788 cm⁻¹, 75% on Be) 1.45 and 1.7.", "If the cell were held, the thermal pressure would grow by 3.43 across c and 2.48 along c, in MPa/K. The compliances that turn that into strain, at the volume of 0 K, are S₁₁ + S₁₂ = 2.07, S₁₃ = −0.37 and S₃₃ = 2.40 per TPa.", "Zero-point motion changes the static crystal's volume by +1.52%, and warming to 300 K by a further +0.16%. That takes the bulk modulus from the static crystal's 210.0 GPa to 196.0. The heat capacity at 300 K is 13.5 J/(K·mol of atoms) at constant volume, and 13.5 at constant pressure."], "on_the_method": {"caveats": ["The phonons are on a dense mesh, with the crystal pulled and pushed a little. The axes are those of its cell in P6_3mc, with a = 2.69 and c = 4.38 Å. The values along them are very unsure: the length of our pulls alone can part two equivalent directions by 10 × 10⁻⁶/K, as it did when hcp Zr was treated as orthorhombic."]}}, "run_times": {"this_calculation": ["The learned potential PET-OMAD, relaxation (4 atoms): 8 s on 4 vCPUs (AMD EPYC).", "The learned potential PET-OMAD, relaxation, and quasi-harmonic phonons in supercells (4-atom unit cell): 75 s on 4 vCPUs (AMD EPYC).", "Together these used 5.5 vCPU-minutes."]}}